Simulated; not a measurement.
{"formula": "SrAl2", "space_group": "Fd-3m", "property": "electric field gradients and quadrupole couplings", "method": {"name": "r²SCAN", "program": "dft", "known_error": "In our tests on 74 crystals, 83 quadrupole couplings of various elements lay typically 10% from the measured ones, and within 25% four times in five, though small ones can be far off."}, "notes": ["The gradients are for atoms at rest. Vzz is the tensor's principal value of largest size. A coupling is the size of eQVzz/h, for the isotope's tabulated quadrupole moment Q (Stone, IAEA, INDC(NDS)-0833, 2021).", "The remaining notes are on the crystal's structure and ground state.", "A real form can lie above another if it is made at high pressure or temperature. DFT can also misrank two forms, as r²SCAN puts rutile above anatase, and hcp Co above bcc."], "caution": "The crystal's structure or ground state is in some doubt; see the notes after the results.", "values": {"sites": {"Sr": {"Vzz_1e21_V_per_m2": 0.0}, "Al": {"Vzz_1e21_V_per_m2": 1.0, "asymmetry": 0.0, "Vzz_axis": "along ⟨111⟩", "isotope": "27Al", "quadrupole_coupling_size_MHz": 3.53, "highest_NQR_line_MHz": 1.06}}}, "structure": {"origin_choice": 2, "cell": {"a": 8.262}, "sites": [["Sr", "8a", 0.125, 0.125, 0.125], ["Al", "16d", 0.5, 0.5, 0.5]], "relaxed_in": "r²SCAN", "starting_structure": "a calculated one from the Materials Project"}, "ground_state": {"method": "r²SCAN", "program": "dft", "energy_above_hull_meV_per_atom": 16, "magnetic_order": "none"}, "notes_on_the_results": {"notes": ["Among the atoms of Al, Vzz lies along 4 different directions.", "By Löwdin's projections, Al's p orbital along the axis of Vzz holds 0.63 electrons, and the two across it 0.76 each on average. These counts move charge from anions to cations, so they compare only between sites with like neighbours, and to about 0.03 electron. In our tests an imbalance of under 0.2 electron followed the gradient poorly.", "The remaining notes are on the crystal's structure and ground state.", "The crystal lies 16 meV per atom above another structure of this formula, one from the Materials Project in space group Imma."]}, "run_times": {"this_property": ["r²SCAN single point with electric field gradients, 2 runs (6 atoms): 4 s (11×11×11 k-mesh) and 6 s (14×14×14 k-mesh) on 4 vCPUs (AMD EPYC).", "r²SCAN single point (6 atoms, 9×9×9 k-mesh): 4 s on 4 vCPUs (AMD EPYC).", "Together these used 56 vCPU-seconds."]}}